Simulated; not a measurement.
{"material": "amorphous SiO₂/largely crystalline HfO₂ with an oxide layer of 75% V and 25% Ti", "family": "dipole layers between amorphous silica and largely crystalline hafnia", "design": {"dopant": "V", "codopant": "Ti", "share": 25}, "added_cations_1e14_per_cm2": {"Ti": 1.81, "V": 5.44}, "method": "Learned potentials made this structure. NEP89 quenched the two films, and PET-MAD relaxed them, and then, with every mass set to 25 u, melted the middle of the stack at 5000 K, held it at 3200 K for 4.5 ps, cooled it to 1400 K in 9 ps and then to 100 K, and relaxed it. r²SCAN at 500 eV (PAW, Γ point, dipole correction) then relaxed it for up to 12 steps, towards 0.12 eV/Å. Atoms tagged 0 stayed where the potentials put them, and those tagged 2 moved as one body. The undoped stacks' and crystalline oxides' values were calculated beforehand in the DFT code, with the same PAW files. A threshold shift is the vacuum step of a blank, which is the same stack with a layer of HfO₂, less this stack's.", "check_against_measurements": "This method missed its check: for six elements, differences between mean shifts were 0.32 V off, where 0.25 was allowed and predicting no change gives 0.44. That supports a large change's direction, and not its size. The other quantities are unchecked. Measured with Ti alone, in other stacks: about +0.25 V for 1 nm of its oxide (Maeng et al., Applied Physics Letters 96, 082905, 2010). No measured shift was compared for V.", "limits": "There is no silicon channel, gate metal or fixed charge, and the layer was put at the interface by hand. The potentials have no explicit long-range electrostatics. PET-MAD's energies favour large dipoles more than r²SCAN's do, so it probably exaggerates differences between layers. The slab's free faces can set its gap. The melt's height is fixed by an assumed volume for each oxide, which the added thickness mostly repeats.", "note": "This is one small glass. Its step scatters from glass to glass by 0.6 to 1.2 V, depending on the layer, so only the mean of many is a prediction. A state's shares are as the DFT code divides it among the atoms, and another division would give other shares.", "zero_of_the_shifts": "The blank only adds HfO₂ to HfO₂, which should shift nothing, yet its vacuum step lies 0.26 ± 0.05 V from that of the stack with no layer, for an unknown cause. So the zero of these shifts is unsure by about that much, and those from the blank were mostly more negative than the measured ones. This layer's mean shift is negative from the blank and positive from the stack with no layer, so the calculation doesn't show which way it moves a threshold.", "threshold_shift_of_all_cells_V": {"mean": -0.222, "standard_error": 0.061, "cells": 125, "mean_from_the_stack_with_no_layer": 0.061}, "r2SCAN": {"vacuum_step_hafnia_less_silica_eV": -1.651, "slab_gap_eV": 2.202, "highest_filled_state_shares": {"O": 0.95, "Si": 0.02, "Hf": 0.03, "Ti": 0.01, "V": 0.0}, "lowest_empty_state_shares": {"O": 0.21, "Si": 0.0, "Hf": 0.02, "Ti": 0.05, "V": 0.72}, "threshold_shift_V": 0.884, "largest_force_left_eV_per_angstrom": 0.105, "dopants": {"Ti": {"effective_coordination_number": 4.6, "oxygen_bond_angstrom": 1.906, "share_of_its_oxygens_on_Si": 0.2, "share_of_its_oxygens_on_Hf": 0.6}, "V": {"effective_coordination_number": 3.89, "oxygen_bond_angstrom": 1.717, "share_of_its_oxygens_on_Si": 0.24, "share_of_its_oxygens_on_Hf": 0.56}}, "Si_O_Si_bridges": 42, "oxygens_on_one_Si": 12, "O_O_bonds": 0}, "structure_from_the_learned_potentials": {"cell_angstrom": [10.5, 10.5, 30.0], "elements": "O Si Si O O Si Si O O Si O O O O O O Si Si O O O O O Si O O O O O Si O O Si Si Si O O O O O Si O Si O O Si O Si O O O O O O Si Si Si O Si O Si O O O O O Si Si Si O O O O O Hf O O O O O Hf O Hf O Hf O O O O Hf O O O O O Hf O Hf Hf O Hf O O Hf Hf O O O O Hf O O Hf O O Hf Hf O Hf Hf O Hf Hf O O O Hf O O O O Hf O Hf O O Hf Hf O O O O O O Ti O O V O O O O O O O Ti V O O O O V O V O O O V O V O", "tags": "100010010110110111110011000011111010011100101100100110011100101100100111222212212121221211222221122221211212112212211212111111212112211222111111111111111111111111111111111", "positions_angstrom": [[2.085, 1.502, 10.457], [0.858, 0.258, 6.658], [0.683, 7.931, 6.31], [0.767, 7.976, 7.94], [8.333, 4.977, 11.699], [5.648, 7.048, 6.565], [1.409, 3.101, 6.723], [2.404, 7.143, 16.956], [6.904, 7.275, 5.513], [2.731, 0.054, 10.931], [8.562, 7.75, 17.166], [8.52, 2.298, 8.186], [4.35, 0.211, 10.72], [7.048, 9.659, 12.134], [2.857, 6.079, 8.03], [9.823, 9.695, 12.615], [1.657, 6.316, 12.044], [5.012, 1.618, 10.276], [9.502, 7.156, 11.457], [2.213, 9.258, 10.074], [10.346, 3.455, 6.465], [1.143, 9.414, 5.776], [2.37, 10.434, 12.48], [8.783, 7.24, 15.576], [4.306, 6.373, 5.909], [8.108, 4.556, 6.964], [7.948, 8.412, 7.597], [8.141, 2.042, 5.713], [8.15, 0.636, 14.234], [7.622, 2.561, 9.494], [0.941, 5.018, 12.645], [1.625, 6.381, 10.403], [4.57, 6.565, 11.71], [8.178, 8.204, 5.976], [6.336, 8.65, 11.096], [1.36, 10.481, 8.181], [1.685, 6.778, 5.782], [4.129, 2.214, 9.04], [6.366, 9.286, 9.603], [1.076, 7.79, 12.552], [8.206, 0.493, 6.266], [6.148, 6.028, 7.713], [8.478, 3.446, 12.167], [6.993, 0.261, 7.361], [3.419, 8.266, 14.644], [10.342, 8.5, 11.673], [1.627, 2.932, 8.31], [8.802, 3.104, 6.789], [10.25, 9.141, 10.154], [5.395, 8.51, 7.294], [6.852, 3.969, 9.215], [8.543, 2.574, 10.803], [4.301, 6.281, 10.129], [9.749, 0.4, 6.78], [2.838, 5.842, 6.436], [2.642, 2.68, 9.509], [8.342, 6.288, 10.796], [5.77, 8.651, 15.87], [6.639, 9.308, 8.029], [1.596, 1.596, 6.09], [0.703, 3.648, 13.511], [2.412, 4.269, 6.15], [4.961, 8.143, 11.799], [6.517, 1.432, 9.77], [9.667, 7.594, 5.787], [8.064, 9.692, 5.271], [2.888, 5.708, 9.602], [0.899, 9.18, 9.031], [7.376, 5.182, 8.281], [8.472, 5.954, 9.206], [9.787, 3.079, 12.976], [2.806, 4.17, 10.111], [4.59, 6.56, 22.917], [4.26, 8.31, 24.728], [3.112, 10.06, 24.302], [7.069, 4.81, 24.682], [0.777, 4.878, 21.124], [9.514, 8.313, 24.725], [7.112, 10.064, 22.722], [1.359, 9.962, 14.867], [0.448, 1.31, 23.196], [4.084, 10.103, 19.942], [5.705, 4.81, 23.204], [4.848, 5.747, 16.925], [3.115, 3.06, 24.3], [1.817, 4.816, 24.678], [0.752, 3.171, 19.279], [7.118, 6.554, 22.721], [5.905, 1.387, 20.979], [10.016, 1.12, 19.371], [4.588, 3.06, 22.909], [4.586, 10.063, 22.918], [9.839, 6.564, 22.912], [1.816, 1.31, 24.668], [9.513, 4.816, 24.729], [2.146, 6.58, 20.613], [0.754, 8.374, 20.96], [8.368, 6.561, 24.305], [5.703, 1.313, 23.207], [9.511, 1.306, 24.724], [8.366, 3.062, 24.31], [8.979, 6.928, 19.682], [1.862, 3.064, 22.716], [2.109, 9.951, 20.687], [4.725, 4.969, 18.975], [7.118, 3.061, 22.724], [0.766, 1.208, 21.053], [9.838, 3.064, 22.92], [3.342, 9.763, 16.893], [7.029, 3.113, 20.603], [9.832, 10.061, 22.907], [7.072, 8.31, 24.674], [0.84, 3.285, 16.866], [1.862, 10.058, 22.715], [1.867, 6.56, 22.716], [10.036, 5.047, 19.414], [10.105, 8.331, 18.666], [4.257, 1.315, 24.728], [1.428, 7.859, 15.219], [3.115, 6.56, 24.303], [3.116, 4.6, 20.278], [6.457, 7.12, 16.994], [7.331, 6.398, 20.62], [10.241, 6.804, 15.095], [5.846, 4.909, 21.018], [7.513, 6.226, 15.572], [0.453, 4.815, 23.201], [0.892, 6.568, 19.06], [1.819, 8.312, 24.672], [8.415, 4.671, 20.662], [1.214, 10.049, 18.901], [8.366, 10.06, 24.304], [7.069, 1.315, 24.683], [1.453, 0.057, 16.85], [6.507, 5.994, 18.8], [4.259, 4.806, 24.723], [0.452, 8.314, 23.197], [5.701, 8.312, 23.204], [5.632, 8.488, 18.471], [5.987, 8.067, 21.007], [3.906, 6.814, 19.405], [9.12, 9.887, 19.283], [5.324, 0.864, 18.12], [5.518, 3.141, 19.167], [2.377, 0.907, 14.059], [2.462, 5.821, 14.892], [2.576, 4.382, 17.376], [4.737, 8.407, 19.858], [1.828, 2.498, 13.305], [8.326, 8.445, 14.549], [3.114, 1.893, 19.901], [9.883, 4.481, 17.578], [4.906, 2.661, 11.519], [0.001, 1.444, 17.438], [7.038, 7.2, 10.928], [1.949, 3.18, 20.64], [8.259, 9.781, 13.447], [3.226, 8.267, 21.101], [4.138, 0.385, 14.538], [3.192, 6.328, 12.496], [5.556, 5.422, 12.315], [4.274, 9.431, 15.482], [0.44, 8.745, 16.825], [5.513, 3.719, 12.809], [2.044, 1.737, 15.908], [8.466, 2.225, 19.681], [7.159, 3.153, 13.079], [3.096, 5.74, 16.399], [4.65, 3.549, 14.118], [4.807, 1.332, 19.531], [0.497, 3.908, 15.081]]}, "structure_after_r2SCAN": {"cell_angstrom": [10.5, 10.5, 30.0], "elements": "O Si Si O O Si Si O O Si O O O O O O Si Si O O O O O Si O O O O O Si O O Si Si Si O O O O O Si O Si O O Si O Si O O O O O O Si Si Si O Si O Si O O O O O Si Si Si O O O O O Hf O O O O O Hf O Hf O Hf O O O O Hf O O O O O Hf O Hf Hf O Hf O O Hf Hf O O O O Hf O O Hf O O Hf Hf O Hf Hf O Hf Hf O O O Hf O O O O Hf O Hf O O Hf Hf O O O O O O Ti O O V O O O O O O O Ti V O O O O V O V O O O V O V O", "tags": "100010010110110111110011000011111010011100101100100110011100101100100111222212212121221211222221122221211212112212211212111111212112211222111111111111111111111111111111111", "positions_angstrom": [[2.027, 1.563, 10.481], [0.858, 0.258, 6.658], [0.683, 7.931, 6.31], [0.767, 7.976, 7.94], [8.321, 5.02, 11.643], [5.648, 7.048, 6.565], [1.409, 3.101, 6.723], [2.128, 7.403, 17.0], [6.904, 7.275, 5.513], [2.676, 0.134, 10.989], [8.337, 7.972, 17.217], [8.52, 2.298, 8.186], [4.297, 0.286, 10.773], [6.966, 9.759, 12.105], [2.857, 6.079, 8.03], [9.726, 9.761, 12.581], [1.621, 6.462, 12.053], [4.986, 1.684, 10.333], [9.489, 7.208, 11.442], [2.164, 9.322, 10.144], [10.346, 3.455, 6.465], [1.143, 9.414, 5.776], [2.312, 10.593, 12.549], [8.548, 7.522, 15.607], [4.306, 6.373, 5.909], [8.108, 4.556, 6.964], [7.948, 8.412, 7.597], [8.141, 2.042, 5.713], [8.114, 0.922, 14.03], [7.608, 2.556, 9.492], [0.866, 5.194, 12.663], [1.615, 6.502, 10.408], [4.527, 6.62, 11.731], [8.178, 8.204, 5.976], [6.293, 8.7, 11.088], [1.36, 10.481, 8.181], [1.685, 6.778, 5.782], [4.103, 2.318, 9.123], [6.336, 9.319, 9.595], [1.027, 7.932, 12.546], [8.206, 0.493, 6.266], [6.148, 6.028, 7.713], [8.465, 3.504, 12.145], [6.993, 0.261, 7.361], [3.204, 8.531, 14.721], [10.281, 8.581, 11.642], [1.627, 2.932, 8.31], [8.802, 3.104, 6.789], [10.207, 9.19, 10.114], [5.395, 8.51, 7.294], [6.852, 3.969, 9.215], [8.503, 2.572, 10.822], [4.267, 6.29, 10.161], [9.749, 0.4, 6.78], [2.838, 5.842, 6.436], [2.595, 2.745, 9.549], [8.324, 6.35, 10.775], [5.552, 8.906, 15.957], [6.639, 9.308, 8.029], [1.596, 1.596, 6.09], [0.634, 3.836, 13.53], [2.412, 4.269, 6.15], [4.924, 8.194, 11.792], [6.471, 1.458, 9.78], [9.667, 7.594, 5.787], [8.064, 9.692, 5.271], [2.844, 5.76, 9.614], [0.899, 9.18, 9.031], [7.376, 5.182, 8.281], [8.448, 5.999, 9.192], [9.8, 3.166, 12.926], [2.681, 4.238, 10.148], [4.326, 6.818, 22.97], [3.996, 8.567, 24.781], [2.847, 10.318, 24.355], [6.805, 5.068, 24.735], [0.503, 5.134, 21.17], [9.249, 8.57, 24.778], [6.847, 10.321, 22.775], [1.147, 10.234, 14.903], [0.184, 1.568, 23.248], [3.807, 10.368, 19.98], [5.44, 5.067, 23.256], [4.58, 6.02, 16.995], [2.85, 3.317, 24.352], [1.552, 5.073, 24.731], [0.492, 3.421, 19.319], [6.853, 6.812, 22.773], [5.644, 1.64, 21.039], [9.759, 1.373, 19.396], [4.323, 3.318, 22.962], [4.322, 10.32, 22.97], [9.574, 6.821, 22.965], [1.551, 1.568, 24.721], [9.248, 5.073, 24.781], [1.881, 6.837, 20.665], [0.489, 8.631, 21.015], [8.103, 6.818, 24.358], [5.438, 1.57, 23.26], [9.246, 1.564, 24.776], [8.102, 3.319, 24.363], [8.713, 7.195, 19.734], [1.598, 3.322, 22.769], [1.827, 10.201, 20.739], [4.469, 5.227, 19.058], [6.854, 3.318, 22.777], [0.5, 1.466, 21.098], [9.574, 3.322, 22.973], [3.104, 10.01, 16.98], [6.771, 3.372, 20.654], [9.568, 10.318, 22.96], [6.807, 8.568, 24.727], [0.591, 3.533, 16.89], [1.598, 10.315, 22.768], [1.602, 6.817, 22.768], [9.776, 5.303, 19.453], [9.837, 8.581, 18.687], [3.992, 1.572, 24.781], [1.185, 8.126, 15.249], [2.85, 6.817, 24.356], [2.852, 4.867, 20.342], [6.214, 7.345, 17.038], [7.067, 6.671, 20.667], [10.001, 7.073, 15.108], [5.579, 5.173, 21.066], [7.262, 6.533, 15.56], [0.189, 5.072, 23.254], [0.632, 6.828, 19.108], [1.555, 8.57, 24.725], [8.139, 4.935, 20.683], [0.96, 10.324, 18.941], [8.101, 10.317, 24.357], [6.804, 1.572, 24.736], [1.211, 0.323, 16.891], [6.257, 6.241, 18.85], [3.994, 5.064, 24.776], [0.188, 8.571, 23.25], [5.436, 8.569, 23.256], [5.381, 8.713, 18.535], [5.709, 8.331, 21.065], [3.63, 7.076, 19.455], [8.869, 10.14, 19.312], [5.188, 1.082, 18.225], [5.254, 3.391, 19.221], [2.252, 1.111, 14.1], [2.238, 6.099, 14.925], [2.3, 4.645, 17.412], [4.463, 8.673, 19.907], [1.824, 2.743, 13.378], [8.144, 8.805, 14.657], [2.873, 2.181, 19.963], [9.646, 4.747, 17.611], [4.92, 2.72, 11.59], [-0.26, 1.708, 17.462], [7.025, 7.265, 10.946], [1.685, 3.426, 20.687], [8.169, 9.986, 13.394], [2.957, 8.527, 21.158], [3.995, 0.643, 14.647], [3.148, 6.438, 12.529], [5.512, 5.498, 12.368], [4.056, 9.68, 15.586], [0.193, 9.009, 16.845], [5.513, 3.797, 12.868], [1.852, 1.982, 15.987], [8.213, 2.472, 19.758], [7.17, 3.284, 13.112], [2.836, 6.005, 16.449], [4.688, 3.613, 14.198], [4.577, 1.58, 19.59], [0.322, 4.124, 15.079]]}, "run_times": ["melt and quench of 2 cells with the learned potential PET-MAD, 64 runs (171 atoms): 2,806 to 5,474 s each on 4 vCPUs (AMD EPYC, Intel Xeon).", "r²SCAN relaxation, 127 runs (171 atoms): 115 to 875 s each on 16 vCPUs (AMD EPYC, Intel Xeon).", "HSE06 single point, 4 runs (171 atoms): 516 to 1,240 s each on 16 vCPUs (AMD EPYC, Intel Xeon)."]}